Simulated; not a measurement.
{"series": "dissociative adsorption, as the cover of the other sites changes (reaction: BH₃(g) → BH₂* + H*; crystal: Si; face: (001)-2×1; at the two atoms of one dimer (bare Ge and bare Ge))", "what_changes": "the cover of the other sites", "about": "These values are gathered from the members' own records, and the series may have further members that aren't given here. A pair of members is compared in the methods that have both. The methods disagree on it if two put it in opposite orders, each by more than any stated margin, and it's otherwise too close to tell if one is within that margin. Signs are counted likewise. A percentage is null where the mean size is within the margin. Agreement between methods doesn't show that they're right.", "quantities": [{"quantity": "the barrier from the lowest earlier minimum on the surface to the saddle, in eV", "methods_and_checks": [{"for": ["H"], "about": "Plane-wave PAW DFT on slabs in the DFT code, with no zero-point terms. A learned potential proposed the structures, r²SCAN+rVV10 converged them, and any other method is a single point on those. This sort of step missed our check against measurements. Against 3 measured activation energies of hydrides' and HCl's sticking on Si(001) and Ge(001), with zero-point terms added and the lowest of our mechanisms for each, r²SCAN+rVV10 was off by 0.33 eV on average (98% of their mean size), and too low in each. On the same structures the error was 0.26 eV (77%) in HSE06-D3(BJ), 0.21 eV (62%) in rev-vdW-DF2, 0.19 eV (57%) in RPBE. An apparent activation energy of sticking is only a rough measure of the saddle's energy from the gas. RPBE has no dispersion term, so can put a state that dispersion binds, as it does a large adsorbed molecule, far too high. The methods' agreement is therefore also counted without it. A value “on a cluster” is a hybrid's on the slab, corrected to the named method on a cluster that is cut from it, and so isn't independent of that hybrid's."}, {"for": ["none"], "about": "Plane-wave PAW DFT on slabs in the DFT code, with no zero-point terms. A learned potential proposed the structures, r²SCAN+rVV10 converged them, and any other method is a single point on those. This sort of step missed our check against measurements. Against 3 measured activation energies of hydrides' and HCl's sticking on Si(001) and Ge(001), with zero-point terms added and the lowest of our mechanisms for each, r²SCAN+rVV10 was off by 0.33 eV on average (98% of their mean size), and too low in each. On the same structures the error was 0.26 eV (77%) in HSE06-D3(BJ), 0.21 eV (62%) in rev-vdW-DF2, 0.19 eV (57%) in RPBE. An apparent activation energy of sticking is only a rough measure of the saddle's energy from the gas. RPBE has no dispersion term, so can put a state that dispersion binds, as it does a large adsorbed molecule, far too high. The methods' agreement is therefore also counted without it."}], "members": [{"member": "H", "r²SCAN+rVV10": 0.06, "CCSD(T) on a cluster": 0.0, "HSE06-D3(BJ)": 0.06, "rev-vdW-DF2": 0.08, "RPBE": 0.09, "ωB97M-V": 0.0}, {"member": "none", "note": "Its own record lists a doubt. In its lowest product a fragment is also bonded to a further atom of the surface, and other members may have missed such a form.", "r²SCAN+rVV10": 0.1, "HSE06-D3(BJ)": 0.1, "rev-vdW-DF2": 0.14, "RPBE": 0.15}], "agreement": {"margin": 0.03, "all methods but CCSD(T) on a cluster and RPBE": {"on_each_member's_sign": {"agree": 1, "disagree": 0, "too_close_to_tell": 1}, "on_each_pair's_order": {"agree": 1, "disagree": 0}}, "all methods": {"on_each_member's_sign": {"agree": 1, "disagree": 0, "too_close_to_tell": 1}, "on_each_pair's_order": {"agree": 1, "disagree": 0}}, "HSE06-D3(BJ) against r²SCAN+rVV10": {"on_each_member's_sign": {"agree": 2, "disagree": 0}, "on_each_pair's_order": {"agree": 1, "disagree": 0}, "mean_difference": 0.0, "mean_absolute_difference_as_percent_of_the_mean_size": 0.0, "mean_absolute_difference_in_changes_between_members_as_percent_of_their_mean_size": 0.0}, "rev-vdW-DF2 against r²SCAN+rVV10": {"on_each_member's_sign": {"agree": 2, "disagree": 0}, "on_each_pair's_order": {"agree": 1, "disagree": 0}, "mean_difference": 0.03, "mean_absolute_difference_as_percent_of_the_mean_size": 37.5, "mean_absolute_difference_in_changes_between_members_as_percent_of_their_mean_size": 50.0}, "RPBE against r²SCAN+rVV10": {"on_each_member's_sign": {"agree": 2, "disagree": 0}, "on_each_pair's_order": {"agree": 1, "disagree": 0}, "mean_difference": 0.04, "mean_absolute_difference_as_percent_of_the_mean_size": 50.0, "mean_absolute_difference_in_changes_between_members_as_percent_of_their_mean_size": 50.0}}}, {"quantity": "the largest rise on the whole way from the reactants to the products, any desorption included, in eV", "methods_and_checks": [{"for": ["H"], "about": "Plane-wave PAW DFT on slabs in the DFT code, with no zero-point terms. A learned potential proposed the structures, r²SCAN+rVV10 converged them, and any other method is a single point on those. This sort of step missed our check against measurements. Against 3 measured activation energies of hydrides' and HCl's sticking on Si(001) and Ge(001), with zero-point terms added and the lowest of our mechanisms for each, r²SCAN+rVV10 was off by 0.33 eV on average (98% of their mean size), and too low in each. On the same structures the error was 0.26 eV (77%) in HSE06-D3(BJ), 0.21 eV (62%) in rev-vdW-DF2, 0.19 eV (57%) in RPBE. An apparent activation energy of sticking is only a rough measure of the saddle's energy from the gas. RPBE has no dispersion term, so can put a state that dispersion binds, as it does a large adsorbed molecule, far too high. The methods' agreement is therefore also counted without it. A value “on a cluster” is a hybrid's on the slab, corrected to the named method on a cluster that is cut from it, and so isn't independent of that hybrid's."}, {"for": ["none"], "about": "Plane-wave PAW DFT on slabs in the DFT code, with no zero-point terms. A learned potential proposed the structures, r²SCAN+rVV10 converged them, and any other method is a single point on those. This sort of step missed our check against measurements. Against 3 measured activation energies of hydrides' and HCl's sticking on Si(001) and Ge(001), with zero-point terms added and the lowest of our mechanisms for each, r²SCAN+rVV10 was off by 0.33 eV on average (98% of their mean size), and too low in each. On the same structures the error was 0.26 eV (77%) in HSE06-D3(BJ), 0.21 eV (62%) in rev-vdW-DF2, 0.19 eV (57%) in RPBE. An apparent activation energy of sticking is only a rough measure of the saddle's energy from the gas. RPBE has no dispersion term, so can put a state that dispersion binds, as it does a large adsorbed molecule, far too high. The methods' agreement is therefore also counted without it."}], "members": [{"member": "H", "r²SCAN+rVV10": 0.06, "CCSD(T) on a cluster": 0.0, "HSE06-D3(BJ)": 0.06, "rev-vdW-DF2": 0.08, "RPBE": 0.09, "ωB97M-V": 0.0}, {"member": "none", "note": "Its own record lists a doubt. In its lowest product a fragment is also bonded to a further atom of the surface, and other members may have missed such a form.", "r²SCAN+rVV10": 0.1, "HSE06-D3(BJ)": 0.1, "rev-vdW-DF2": 0.14, "RPBE": 0.15}], "agreement": {"margin": 0.03, "all methods but CCSD(T) on a cluster and RPBE": {"on_each_member's_sign": {"agree": 1, "disagree": 0, "too_close_to_tell": 1}, "on_each_pair's_order": {"agree": 1, "disagree": 0}}, "all methods": {"on_each_member's_sign": {"agree": 1, "disagree": 0, "too_close_to_tell": 1}, "on_each_pair's_order": {"agree": 1, "disagree": 0}}, "HSE06-D3(BJ) against r²SCAN+rVV10": {"on_each_member's_sign": {"agree": 2, "disagree": 0}, "on_each_pair's_order": {"agree": 1, "disagree": 0}, "mean_difference": 0.0, "mean_absolute_difference_as_percent_of_the_mean_size": 0.0, "mean_absolute_difference_in_changes_between_members_as_percent_of_their_mean_size": 0.0}, "rev-vdW-DF2 against r²SCAN+rVV10": {"on_each_member's_sign": {"agree": 2, "disagree": 0}, "on_each_pair's_order": {"agree": 1, "disagree": 0}, "mean_difference": 0.03, "mean_absolute_difference_as_percent_of_the_mean_size": 37.5, "mean_absolute_difference_in_changes_between_members_as_percent_of_their_mean_size": 50.0}, "RPBE against r²SCAN+rVV10": {"on_each_member's_sign": {"agree": 2, "disagree": 0}, "on_each_pair's_order": {"agree": 1, "disagree": 0}, "mean_difference": 0.04, "mean_absolute_difference_as_percent_of_the_mean_size": 50.0, "mean_absolute_difference_in_changes_between_members_as_percent_of_their_mean_size": 50.0}}}, {"quantity": "the saddle's energy from the gas, in eV", "methods_and_checks": [{"for": ["H"], "about": "Plane-wave PAW DFT on slabs in the DFT code, with no zero-point terms. A learned potential proposed the structures, r²SCAN+rVV10 converged them, and any other method is a single point on those. This sort of step missed our check against measurements. Against 3 measured activation energies of hydrides' and HCl's sticking on Si(001) and Ge(001), with zero-point terms added and the lowest of our mechanisms for each, r²SCAN+rVV10 was off by 0.33 eV on average (98% of their mean size), and too low in each. On the same structures the error was 0.26 eV (77%) in HSE06-D3(BJ), 0.21 eV (62%) in rev-vdW-DF2, 0.19 eV (57%) in RPBE. An apparent activation energy of sticking is only a rough measure of the saddle's energy from the gas. RPBE has no dispersion term, so can put a state that dispersion binds, as it does a large adsorbed molecule, far too high. The methods' agreement is therefore also counted without it. A value “on a cluster” is a hybrid's on the slab, corrected to the named method on a cluster that is cut from it, and so isn't independent of that hybrid's."}, {"for": ["none"], "about": "Plane-wave PAW DFT on slabs in the DFT code, with no zero-point terms. A learned potential proposed the structures, r²SCAN+rVV10 converged them, and any other method is a single point on those. This sort of step missed our check against measurements. Against 3 measured activation energies of hydrides' and HCl's sticking on Si(001) and Ge(001), with zero-point terms added and the lowest of our mechanisms for each, r²SCAN+rVV10 was off by 0.33 eV on average (98% of their mean size), and too low in each. On the same structures the error was 0.26 eV (77%) in HSE06-D3(BJ), 0.21 eV (62%) in rev-vdW-DF2, 0.19 eV (57%) in RPBE. An apparent activation energy of sticking is only a rough measure of the saddle's energy from the gas. RPBE has no dispersion term, so can put a state that dispersion binds, as it does a large adsorbed molecule, far too high. The methods' agreement is therefore also counted without it."}], "members": [{"member": "H", "r²SCAN+rVV10": -1.6, "CCSD(T) on a cluster": -1.54, "HSE06-D3(BJ)": -1.59, "rev-vdW-DF2": -1.29, "RPBE": -0.95, "ωB97M-V": -1.55}, {"member": "none", "note": "Its own record lists a doubt. In its lowest product a fragment is also bonded to a further atom of the surface, and other members may have missed such a form.", "r²SCAN+rVV10": -1.42, "HSE06-D3(BJ)": -1.39, "rev-vdW-DF2": -1.12, "RPBE": -0.77}], "agreement": {"margin": 0.03, "all methods but CCSD(T) on a cluster and RPBE": {"on_each_member's_sign": {"agree": 2, "disagree": 0}, "on_each_pair's_order": {"agree": 1, "disagree": 0}}, "all methods": {"on_each_member's_sign": {"agree": 2, "disagree": 0}, "on_each_pair's_order": {"agree": 1, "disagree": 0}}, "HSE06-D3(BJ) against r²SCAN+rVV10": {"on_each_member's_sign": {"agree": 2, "disagree": 0}, "on_each_pair's_order": {"agree": 1, "disagree": 0}, "mean_difference": 0.02, "mean_absolute_difference_as_percent_of_the_mean_size": 1.3, "mean_absolute_difference_in_changes_between_members_as_percent_of_their_mean_size": 11.1}, "rev-vdW-DF2 against r²SCAN+rVV10": {"on_each_member's_sign": {"agree": 2, "disagree": 0}, "on_each_pair's_order": {"agree": 1, "disagree": 0}, "mean_difference": 0.305, "mean_absolute_difference_as_percent_of_the_mean_size": 20.2, "mean_absolute_difference_in_changes_between_members_as_percent_of_their_mean_size": 5.6}, "RPBE against r²SCAN+rVV10": {"on_each_member's_sign": {"agree": 2, "disagree": 0}, "on_each_pair's_order": {"agree": 1, "disagree": 0}, "mean_difference": 0.65, "mean_absolute_difference_as_percent_of_the_mean_size": 43.0, "mean_absolute_difference_in_changes_between_members_as_percent_of_their_mean_size": 0.0}}}, {"quantity": "the adsorption energy, in eV", "methods_and_checks": [{"for": ["H"], "about": "Plane-wave PAW DFT on slabs in the DFT code, with no zero-point terms. A learned potential proposed the structures, r²SCAN+rVV10 converged them, and any other method is a single point on those. This sort of step missed our check against measurements. Against 3 measured activation energies of hydrides' and HCl's sticking on Si(001) and Ge(001), with zero-point terms added and the lowest of our mechanisms for each, r²SCAN+rVV10 was off by 0.33 eV on average (98% of their mean size), and too low in each. On the same structures the error was 0.26 eV (77%) in HSE06-D3(BJ), 0.21 eV (62%) in rev-vdW-DF2, 0.19 eV (57%) in RPBE. An apparent activation energy of sticking is only a rough measure of the saddle's energy from the gas. RPBE has no dispersion term, so can put a state that dispersion binds, as it does a large adsorbed molecule, far too high. The methods' agreement is therefore also counted without it. A value “on a cluster” is a hybrid's on the slab, corrected to the named method on a cluster that is cut from it, and so isn't independent of that hybrid's."}, {"for": ["none"], "about": "Plane-wave PAW DFT on slabs in the DFT code, with no zero-point terms. A learned potential proposed the structures, r²SCAN+rVV10 converged them, and any other method is a single point on those. This sort of step missed our check against measurements. Against 3 measured activation energies of hydrides' and HCl's sticking on Si(001) and Ge(001), with zero-point terms added and the lowest of our mechanisms for each, r²SCAN+rVV10 was off by 0.33 eV on average (98% of their mean size), and too low in each. On the same structures the error was 0.26 eV (77%) in HSE06-D3(BJ), 0.21 eV (62%) in rev-vdW-DF2, 0.19 eV (57%) in RPBE. An apparent activation energy of sticking is only a rough measure of the saddle's energy from the gas. RPBE has no dispersion term, so can put a state that dispersion binds, as it does a large adsorbed molecule, far too high. The methods' agreement is therefore also counted without it."}], "members": [{"member": "H", "r²SCAN+rVV10": -1.66, "CCSD(T) on a cluster": -1.54, "HSE06-D3(BJ)": -1.65, "rev-vdW-DF2": -1.37, "RPBE": -1.04, "ωB97M-V": -1.54}, {"member": "none", "note": "Its own record lists a doubt. In its lowest product a fragment is also bonded to a further atom of the surface, and other members may have missed such a form.", "r²SCAN+rVV10": -1.52, "HSE06-D3(BJ)": -1.49, "rev-vdW-DF2": -1.25, "RPBE": -0.92}], "agreement": {"margin": 0.03, "all methods but CCSD(T) on a cluster and RPBE": {"on_each_member's_sign": {"agree": 2, "disagree": 0}, "on_each_pair's_order": {"agree": 1, "disagree": 0}}, "all methods": {"on_each_member's_sign": {"agree": 2, "disagree": 0}, "on_each_pair's_order": {"agree": 1, "disagree": 0}}, "HSE06-D3(BJ) against r²SCAN+rVV10": {"on_each_member's_sign": {"agree": 2, "disagree": 0}, "on_each_pair's_order": {"agree": 1, "disagree": 0}, "mean_difference": 0.02, "mean_absolute_difference_as_percent_of_the_mean_size": 1.3, "mean_absolute_difference_in_changes_between_members_as_percent_of_their_mean_size": 14.3}, "rev-vdW-DF2 against r²SCAN+rVV10": {"on_each_member's_sign": {"agree": 2, "disagree": 0}, "on_each_pair's_order": {"agree": 1, "disagree": 0}, "mean_difference": 0.28, "mean_absolute_difference_as_percent_of_the_mean_size": 17.6, "mean_absolute_difference_in_changes_between_members_as_percent_of_their_mean_size": 14.3}, "RPBE against r²SCAN+rVV10": {"on_each_member's_sign": {"agree": 2, "disagree": 0}, "on_each_pair's_order": {"agree": 1, "disagree": 0}, "mean_difference": 0.61, "mean_absolute_difference_as_percent_of_the_mean_size": 38.4, "mean_absolute_difference_in_changes_between_members_as_percent_of_their_mean_size": 14.3}}}, {"quantity": "the reaction energy, in eV", "methods_and_checks": [{"for": ["H"], "about": "Plane-wave PAW DFT on slabs in the DFT code, with no zero-point terms. A learned potential proposed the structures, r²SCAN+rVV10 converged them, and any other method is a single point on those. This sort of step missed our check against measurements. Against 3 measured activation energies of hydrides' and HCl's sticking on Si(001) and Ge(001), with zero-point terms added and the lowest of our mechanisms for each, r²SCAN+rVV10 was off by 0.33 eV on average (98% of their mean size), and too low in each. On the same structures the error was 0.26 eV (77%) in HSE06-D3(BJ), 0.21 eV (62%) in rev-vdW-DF2, 0.19 eV (57%) in RPBE. An apparent activation energy of sticking is only a rough measure of the saddle's energy from the gas. RPBE has no dispersion term, so can put a state that dispersion binds, as it does a large adsorbed molecule, far too high. The methods' agreement is therefore also counted without it. A value “on a cluster” is a hybrid's on the slab, corrected to the named method on a cluster that is cut from it, and so isn't independent of that hybrid's."}, {"for": ["none"], "about": "Plane-wave PAW DFT on slabs in the DFT code, with no zero-point terms. A learned potential proposed the structures, r²SCAN+rVV10 converged them, and any other method is a single point on those. This sort of step missed our check against measurements. Against 3 measured activation energies of hydrides' and HCl's sticking on Si(001) and Ge(001), with zero-point terms added and the lowest of our mechanisms for each, r²SCAN+rVV10 was off by 0.33 eV on average (98% of their mean size), and too low in each. On the same structures the error was 0.26 eV (77%) in HSE06-D3(BJ), 0.21 eV (62%) in rev-vdW-DF2, 0.19 eV (57%) in RPBE. An apparent activation energy of sticking is only a rough measure of the saddle's energy from the gas. RPBE has no dispersion term, so can put a state that dispersion binds, as it does a large adsorbed molecule, far too high. The methods' agreement is therefore also counted without it."}], "members": [{"member": "H", "r²SCAN+rVV10": -1.82, "CCSD(T) on a cluster": -1.69, "HSE06-D3(BJ)": -1.81, "rev-vdW-DF2": -1.56, "RPBE": -1.2, "ωB97M-V": -1.72}, {"member": "none", "note": "Its own record lists a doubt. In its lowest product a fragment is also bonded to a further atom of the surface, and other members may have missed such a form.", "r²SCAN+rVV10": -1.86, "HSE06-D3(BJ)": -1.78, "rev-vdW-DF2": -1.57, "RPBE": -1.15}], "agreement": {"margin": 0.03, "all methods but CCSD(T) on a cluster and RPBE": {"on_each_member's_sign": {"agree": 2, "disagree": 0}, "on_each_pair's_order": {"agree": 0, "disagree": 0, "too_close_to_tell": 1}}, "all methods": {"on_each_member's_sign": {"agree": 2, "disagree": 0}, "on_each_pair's_order": {"agree": 0, "disagree": 1}}, "HSE06-D3(BJ) against r²SCAN+rVV10": {"on_each_member's_sign": {"agree": 2, "disagree": 0}, "on_each_pair's_order": {"agree": 0, "disagree": 0, "too_close_to_tell": 1}, "mean_difference": 0.045, "mean_absolute_difference_as_percent_of_the_mean_size": 2.4, "mean_absolute_difference_in_changes_between_members_as_percent_of_their_mean_size": 175.0}, "rev-vdW-DF2 against r²SCAN+rVV10": {"on_each_member's_sign": {"agree": 2, "disagree": 0}, "on_each_pair's_order": {"agree": 0, "disagree": 0, "too_close_to_tell": 1}, "mean_difference": 0.275, "mean_absolute_difference_as_percent_of_the_mean_size": 14.9, "mean_absolute_difference_in_changes_between_members_as_percent_of_their_mean_size": 75.0}, "RPBE against r²SCAN+rVV10": {"on_each_member's_sign": {"agree": 2, "disagree": 0}, "on_each_pair's_order": {"agree": 0, "disagree": 1}, "mean_difference": 0.665, "mean_absolute_difference_as_percent_of_the_mean_size": 36.1, "mean_absolute_difference_in_changes_between_members_as_percent_of_their_mean_size": 225.0}}}]}